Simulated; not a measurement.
{"formula": "ScGeSbO6", "space_group": "P4_2nm", "property": "point defect", "of": {"defect": "Sb on Ge's site"}, "method": {"name": "HSE06 supercell at one k-point, with the atoms held where r²SCAN left them after a search in PBEsol, and corrected for its size", "program": "VASP 6.6.1, with our DFT code for the band gap and the permittivities, and pydefect 0.10.1 for the correction"}, "notes": ["Charges from +1 to −1 were calculated, in a supercell of 90 atoms whose images lie 10.3 Å apart. There, at one mean-value k-point, away from Γ, VASP relaxed twelve defect structures with PBEsol, and then, with r²SCAN, the best at each charge that the defect held. A relaxation stops, often at its first step in the second functional, once it is predicted to gain under 4 meV more in the first or 8 meV in the second, and that gain is counted. One that runs out of steps may have up to 50 meV left. The size correction (after Kumagai and Oba) uses a static permittivity of 12.4 to 14.9 by axis.", "VASP then ran HSE06 on three of the defect's structures and on the perfect cell, with the atoms held. Those are the states that were stable in r²SCAN or might become so, and the hybrid hasn't tested any other charge. The valence-band top is the perfect cell's highest level, moved by r²SCAN's step from its k-point to the true top, and the gap of 3.8 eV is HSE06's by our DFT code. These values leave out spin–orbit coupling, which hardly changes the ground state's gap.", "Only the nearest neighbours are listed, so longer bonds may be left out.", "The remaining notes are on the crystal's structure and ground state.", "The gap in r²SCAN is typically 20 to 30% too narrow, by our tests."], "caution": "Some of these results are doubtful; see the notes after them.", "structure": {"cell": {"a": 4.631, "c": 9.16}, "sites": [["Sc", "2a", 0, 0, 0], ["Ge", "2a", 0, 0, 0.332], ["Sb", "2a", 0, 0, 0.6668], ["O", "4c", 0.184, 0.184, 0.4934], ["O", "4c", 0.1955, 0.1955, 0.1784], ["O", "4c", 0.2069, 0.2069, 0.8257]], "relaxed_in": "r²SCAN", "starting_structure": "a calculated one from the Alexandria database"}, "values": {"host_band_gap_eV": 3.79, "stable_charges": [1, 0], "further_charges_may_be_stable": true, "transition_levels": [{"charges": "+1/0", "above_valence_band_eV": 3.76, "below_conduction_band_eV": 0.03, "kind": "shallow donor"}]}, "ground_state": {"method": "r²SCAN", "program": "our DFT code", "energy_above_hull_meV_per_atom": 48, "magnetic_order": "none"}, "notes_on_the_results": {"notes": ["As the Fermi level rises through the gap, the defect's charge goes from +1 to 0. (+1/0) is shallow: no deeper state of its electron was found, and a hydrogen-like model with a calculated band mass of 0.37 free-electron masses binds it by roughly 0.026 eV. No negative state was found to be stable in the gap (but no starting structure put a second electron into the first one's distortion).", "Counting from the valence-band top, the study from r²SCAN's energies, in the same gap, has (+1/0) at 3.52 eV. That study's energy at a charge of 0 isn't plain r²SCAN's, whose self-interaction tends to spread a carrier. The trapped electron's energy is taken from its orbital, as calculated in the same structure without that carrier. Not all of that study's levels are settled.", "At a charge of +1, it has 6 O at 1.98 Å, where Ge had 6 O at 1.91 Å.", "A shallow level's depth isn't the hybrid's own, since the model takes its mass and permittivity from the study in r²SCAN. HSE06 often makes so wide a gap too narrow, by a few tenths of an eV or, in the widest, by over 2 eV, so levels may lie further from one edge or both than is given, and one just inside the true gap may be missed.", "The remaining notes are on the crystal's structure and ground state.", "The crystal lies 48 meV per atom above another structure of this formula, one from our own calculations in space group P321."], "on_the_method": {"known_error": "This sort of defect wasn't checked systematically, but donors' levels deeper than 0.1 eV were 0.3 eV from measured ones on average, and anion vacancies' 0.5 eV."}}, "run_times": {"this_property": ["Our DFT code, r²SCAN single point (18 atoms, 75 k-points): 6 s on 4 vCPUs (AMD EPYC).", "Our DFT code, HSE06 single point (18 atoms, 75 k-points): 30 s on 16 vCPUs (AMD EPYC).", "Our DFT code, r²SCAN single point with band energies (18 atoms, 128 k-points, bands at 4 k-points): 9 s on 4 vCPUs (AMD EPYC).", "Our DFT code, r²SCAN DFPT Γ-point phonons, permittivity and Born charges with their ground state (18 atoms, 64 k-points, further k-points of its own for the field's response): 41 s on 16 vCPUs (AMD EPYC).", "pydefect, finite-size charge corrections, 21 runs: 2 to 4 s each on 4 vCPUs, summing to 48 s.", "Its runs, timed or not, include those on the perfect crystal, and the semilocal search for the defect's structures."]}}